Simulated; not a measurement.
{"film": "amorphous InGaZnO₄", "defect": "one added F", "series": "Added F atoms in amorphous InGaZnO₄, from site to site", "method": "Plane-wave PAW DFT in our DFT code, at the one k-point (¼, ¼, ¼) and at the film's own fixed lattice. r²SCAN found the structures, with the middle of a smooth cutoff at 330 eV in the searches and then at 540 eV. HSE06, DD-PBE0 and HISS are single points at those structures, at 510 eV. DD-PBE0 has 1/ε∞ = 0.276 of exact exchange, by the film's calculated ε∞, and HISS is a double range-separated hybrid. An even number of electrons was relaxed without spin, and then tested for a lower magnetic state in r²SCAN, but not in the hybrids. \"HSE06, relaxed\" is no single point, but has each structure converged again in HSE06. At each charge DFT relaxed starting structures about the site. Where a first round of those gave a form of the wanted sort, with an even number of electrons, a learned potential proposed more. The lowest form of that sort was taken, which needn't be the lowest in the cell. Where hops were searched, it then settled, step by step, into any lower minimum that it reaches with its charge kept, either over less than 0.2 eV or, if that minimum is no hop away, by a way no higher than its lowest hop. The film wasn't annealed about it. Only the ion F⁻ was searched, between the film's atoms or in the place of an O that it pushes out. The first starts lay within about 3.5 Å of the chosen O, and were followed wherever they relaxed to. A formation energy has the Fermi level at the same method's conduction edge, counts F from ½F₂ at rest, and has Kumagai and Oba's correction for a charge's images. The edges are from a 2×2×2 mesh through Γ. Electrons that spread over more than a quarter of the atoms are the band's, and give no value. Atoms' charges and spins, lengths and harmonic wavenumbers are r²SCAN's, the last with all but the defect's own atoms held. A free energy adds the ideal gases, those atoms' modes and an O₂'s spin states, less the chosen O's three modes for each O of the film that those atoms include or replace, and no other change in the film's vibrations or edges. To see whether the glass itself had relaxed, each of r²SCAN's forms was undone and relaxed, which can miss a gain. A form one hop away wasn't, and may include one. It's the end of a hop that was recorded, and others may end lower. In, Ga and Zn count as bonded to O, F or N within 2.65, 2.35 and 2.5 Å, and to Cl within 0.35 more. Two anions are bonded within 2.1 Å, or 2.3 with Cl. A metal's count of O leaves out an added O₂. Its bond to O is broken or made if it passes that length by 0.15 Å on both sides. Coordinates are in Å from the middle of the defect's anions, or from the O that has most of a lone hole, as are a form's distances to the chosen site and to other forms. The film's change leaves out any atom that is added or taken out, with its bonds.", "film's_making": "The film is modelled by 8 cubic, periodic and stoichiometric cells of 168 atoms, with no surface and no hydrogen of their own. A learned potential cooled each from a melt, at 10 K/ps from 1,900 to 700 K, at no pressure. r²SCAN relaxed the cells to zero pressure, though a cube keeps a shear stress of about 1 GPa, and aged them: it put a vacancy (neutral, and +2) or a proton at each O, or a hydride beside each metal atom, relaxed, undid that and relaxed again, and kept any form that was over 0.04 eV lower with no O–O or metal–metal bond. A wider search can still find lower ones. A sputtered or ALD film isn't made so, and its structure may differ.", "known_errors": "At 30 sites of ten such defects in three compositions, r²SCAN's search was repeated with up to twice the starts and other random shakes. Of their 55 forms, 51 kept their energy within 0.05 eV. The other four differed by 0.3 to 0.5 eV (20 to 35% of r²SCAN's mean gap), two each way, so a search can miss a lower form. In cells four times as large, relaxed again in r²SCAN at the lower cutoff and with no new search, 55 formation energies moved by 0.13 eV, and 39 levels by 0.12 (root mean squares; both about 9% of that gap). Those of charged added O, of two holes and of two trapped electrons moved by up to 0.5. At the same structures, 16 r²SCAN levels differed in VASP by 0.04 eV, and 47 formation energies by 0.08 (root mean squares; 3 and 6% of that gap).", "lab_check": "No energy or level of this defect in an amorphous film was compared with a measurement, so those and their trends with composition are unchecked. In crystals, the enthalpies of making ZnF₂ and GaF₃ from their metals' oxides and F₂, with O₂ given off, were compared with measured ones, at 298 K and with r²SCAN's harmonic modes. HSE06's were 2.5% off (0.05 eV for each F; a root mean square), within our bar of 0.2 eV, r²SCAN's and DD-PBE0's 3%, and HISS's 6%. HSE06's gap of amorphous InGaZnO₄ is 21% under measured ones, and DD-PBE0's and HISS's are 8 to 9% over.", "cell": {"atoms": "In24 Ga24 Zn24 O96", "side_Å": 12.75, "film's_density_g/cm³": 5.84}, "site": "cell 6, site 132, an O that was chosen at random, apart from its cell's others", "cell's_gap_eV": {"r²SCAN": 1.39, "HSE06": 2.47, "DD-PBE0": 3.43, "HISS": 3.43, "HSE06, relaxed": 2.52}, "calculated_static_permittivity_in_the_correction": 13.1, "charges": [{"charge": "−1", "starting_structures": "45", "it_is": "a fluoride ion", "its_anions": [{"atom": "F", "its_metals_(and_how_many_O_each_has)": "Ga at 2.02 Å (4 O), In at 2.22 Å (5 O), Zn at 2.29 Å (4 O)", "Bader_charge_e": -0.81}], "from_the_chosen_site_Å": 5.76, "film's_change": {"furthest_move": "O by 0.95 Å", "move_over_0.5_Å": "2 O, 1 In and 1 Zn", "bonds_broken": "1 In–O and 1 Zn–O", "bonds_made": "3 In–O, 1 Ga–O and 1 Zn–O"}, "atoms_within_3.5_Å_xyz": "F 0.00 0.00 0.00; Ga -1.01 1.18 1.29; In 0.85 -1.41 1.49; Zn -0.15 1.48 -1.74; O 0.43 0.56 2.46; O -1.39 2.15 -0.36; O 0.49 -2.57 -0.19; O -2.45 0.05 1.35; O 1.88 1.36 -1.62; O -1.08 0.11 -2.88; O 2.79 -0.55 1.37; Zn 3.19 0.40 -0.31; Zn -1.09 -1.83 -2.54; Ga -2.97 -1.44 0.41; Ga 1.58 -2.46 -1.65", "its_own_atoms'_wavenumbers_cm⁻¹": [352, 329, 177], "formation_energy_eV": {"r²SCAN": -2.8, "HSE06": -2.71, "DD-PBE0": -3.15, "HISS": -3.28, "HSE06, relaxed": -2.74}, "of_which_the_images'_correction_in_r²SCAN_eV": 0.06, "to_add_for_a_free_energy_eV": {"against": "1 bar of F₂", "100 °C": 0.32}}], "note_on_the_runs": "A run of rough relaxations has up to four, with the time of all and the steps of the longest.", "run_times": ["rough r²SCAN relaxations of a search, in our DFT code, 14 runs (168 to 169 atoms): 53 to 1,439 s each on 4 vCPUs (AMD EPYC, Intel Xeon).", "relaxations with a learned potential, and not DFT (169 atoms): 8 s on one shared H100.", "r²SCAN relaxation and single point, in our DFT code (169 atoms): 155 s on 8 vCPUs (AMD EPYC).", "single points in HSE06, DD-PBE0, HISS, with the search for lower states, in our DFT code (169 atoms): 47 s on one H100.", "HSE06 relaxation and single point, in our DFT code (169 atoms): 24 s on one H100.", "r²SCAN force constants by finite differences, in our DFT code, 2 runs (168 to 169 atoms): 164 to 256 s each on 8 vCPUs (AMD EPYC).", "the molecule F₂ in each method, with its modes, in our DFT code (2 atoms): 120 s on 8 vCPUs (AMD EPYC).", "r²SCAN relaxation and single point, in our DFT code (168 atoms): 17 s on one H100.", "single points in HSE06, DD-PBE0, HISS, with the search for lower states, in our DFT code (168 atoms): 39 s on one H200.", "HSE06 relaxation and single point, in our DFT code (168 atoms): 20 s on one H200.", "single points in r²SCAN, HSE06, DD-PBE0, HISS, with the search for lower states, in our DFT code (168 atoms): 146 s on one H100.", "single points in HSE06, with the search for lower states, in our DFT code (168 atoms): 40 s on one H100."]}